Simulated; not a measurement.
{"property": "core-level binding energies and their shifts (XPS)", "surface": "bare α-Al₂O₃(0001)", "species": "PH3 (phosphine), adsorbed whole. Its P is bonded to 1 Al of the surface.", "structure_from": "r²SCAN+rVV10 in our DFT code relaxed it, after a search with a learned potential. It's the lowest structure found in which the adsorbate stays whole, and its reactions, which may lead lower, weren't searched for. In that functional it lies at -0.96 eV from the clean slab and the free adsorbate.", "series": ["Core levels after adsorption of the hydrides of Si, P, S and Cl on bare α-Al₂O₃(0001), changing the element", "Core levels after adsorption of the hydrides of group 15 on bare α-Al₂O₃(0001), changing the element", "Core levels after adsorption of the compounds MH3 on bare α-Al₂O₃(0001), changing the central atom M", "Core levels after adsorption of PH3 on bare oxides, changing the oxide", "Core levels after adsorption of PH3 on bare Al₂O₃, changing its form and face", "Core levels after adsorption of PH3 on α-Al₂O₃(0001), changing how the surface is ended"], "slab": "The slab was cut from the bulk crystal, with 4 Al–O₃–Al layers, of which the lowest is held. Its back is bare and relaxed. Here its cell has 56 Al, 84 O, P and 3 H in all, on 1.37 nm², which makes 0.73 of the added species per nm².", "definition": "A binding energy is the energy that takes one electron out of that atom's core shell, with the other electrons relaxed and the nuclei held, as in the main line of an X-ray photoelectron spectrum (XPS). It counts from the clean face's vacuum level, with the substrate's own lines held where they are on the clean face, as spectra are aligned in practice. A measured spectrum counts from the sample's Fermi level, and so lies several eV lower, so it's the distances between the lines here, the substrate's included, that compare with one. A shift is this line less the other, so that a positive one is a higher binding energy. Its initial-state part is the change in the depth of the shell's Kohn–Sham level without a hole, and its final-state part is the rest, which is negative where the hole is better screened. Satellites, multiplets and vibrations are left out.", "method": "Plane-wave PAW DFT in VASP 6.6.1, in r²SCAN, HSE06 and PBEsol, all on that one structure, with a cutoff of 450 eV, real-space projectors, Gaussian smearing of 0.05 eV, the Γ point, and the Coulomb kernel cut off across the vacuum. The PAW files are Al_GW, O, P_GW and H. Each energy is the difference of two self-consistent total energies, with and without the hole (ΔSCF). The hole is spherical and has no spin, and the rest of the core is frozen. The runs have no spin. The electron leaves the slab. Our own classical correction turns the thin slab, with a hole in every cell, into a thick solid with one hole. It treats the hole as a charge in a layered dielectric (after Komsa and Pasquarello, Phys. Rev. Lett. 110, 095505, 2013), whose permittivity is the slab's own answer to a field in r²SCAN. With a hole the bands' fillings are held, with few or no empty bands, so VASP's warnings of too few bands and of their order are expected. The energy is minimised until a step gains under 3 meV, or for at most 16 steps (twice, if those still gain over 30), in PBEsol from the ground state's orbitals, and then in each other functional from the last one's. That aims at the state which grows out of the ground state, though where the hole pulls an empty level down, electrons can drift into it. Charges are Bader's, from critic2, and count the hole's own. They're only a rough guide to a shift, since a hole makes its atom's basin swell, and the border between two atoms of one element moves easily. So a species' gain of Bader electrons overstates what the hole draws from the slab, most of all where its atom is bonded to the surface. A bond here is a distance within about 0.4 Å of the sum of two covalent radii.", "scale": "The calculation gives only differences, so each functional is made to match one measured line of each element, which no shift depends on: P 2p3/2 at 137.04 eV in PH3 gas (our estimate from the 136.87 eV of Perry et al., 1974, on a later calibration); Al 2p3/2 at 72.7 eV from the Fermi level in aluminium (as given by Preobrajenski et al., 2021), with HSE06 made to match r²SCAN on AlCl3 gas instead; O 1s at 539.9 eV in H2O gas (as given by Ozaki et al., 2016). ", "known_errors": "Our lab check was on OH, water and small molecules on oxides, half of them on TiO₂. r²SCAN missed 14 measured shifts between two lines of one element in one sample by 0.30 eV on average, or 11% of their mean size (HSE06 by 0.31 eV and PBEsol by 0.29 eV), and by 1.1 at most, and had the right sign in 14 of the 14 of 0.2 eV or more. It missed 4 distances between lines of unlike elements by 0.34 eV on average, or 0.16% (HSE06 by 0.26 eV and PBEsol by 0.53 eV), and by 0.5 at most. That met our own marks. It had no case like this one, with such a species on this sort of substrate, so these values' errors may be larger. The scale of Al is set in a metallic crystal, and carries over to other materials less well. On such scales r²SCAN's binding energies of gases were off from measurements by -0.1 to +0.1 eV for Sn, -1.2 to -0.3 eV for Ti, -1.1 to -0.3 eV for Cr, +0.3 to +0.4 eV for Fe and +0.2 to +0.9 eV for Co (at most 0.3%), and no other element was tested. A distance between such a line and another element's has that error too, and shifts between like compounds should be surer. On the molecules by which we chose the PAW files, r²SCAN's shifts differed on average from those of all-electron PySCF, whose whole core relaxes, by 0.25 eV for P (7%; 6 molecules; 0.10 eV in the final-state part alone), 0.15 eV for Al (6%; 6 molecules; 0.09 eV in the final-state part alone) and 0.03 eV for O (2%; 8 molecules; 0.05 eV in the final-state part alone). In tests on a few insulators and semiconductors, a line moved by 0.03 eV on average and 0.16 at most with the holes twice as far apart, at the same coverage (21 holes, in PBEsol); by 0.03 eV on average and 0.10 at most with a thicker slab (9 holes, in PBEsol); by 0.01 eV on average and 0.08 at most with a finer k-mesh (15 holes, in PBEsol); by 0.03 eV on average and 0.13 at most with a cutoff of 600 eV and exact projectors (9 holes, in r²SCAN). Between our thin slabs of one compound, the distance of the substrate's own lines from each other varies by up to about 0.4 eV (0.7 in SrTiO₃). No shift of a surface species from a free molecule was checked against measurements, and such a one also has the error of the face's vacuum level. The lines are for this coverage, and include the field of the species in the other cells. In three PBEsol tests outside metals, a quarter of the coverage moved a line by 0.14 to 0.37 eV, or 14 to 27% of the species' change to the vacuum level. A line also depends on its structure: bonds 0.02 Å shorter moved one molecule's Hf 4f by 0.22 eV.", "substrate": {"about": "Its own lines are of a hole on one atom near the clean slab's middle, which is only 3 Å under its outermost atoms, moved by their initial-state shifts to the mean of that element's atoms there.", "binding_energy_eV": {"Al 2p3/2": {"r²SCAN": 78.69, "HSE06": 78.57, "PBEsol": 78.47}, "O 1s": {"r²SCAN": 535.34, "HSE06": 535.24, "PBEsol": 535.46}}, "electronic_permittivity_in_the_slab's_middle_in_r²SCAN": 3.2, "change_of_the_vacuum_level_from_the_clean_face's_in_r²SCAN_eV": -0.75}, "lines": [{"line": "P 2p3/2", "atom": "P1", "which_is": "P in PH3, bonded to 3 H, and to Al of the surface", "atoms_like_it_with_itself": 1, "bond_lengths_ang": {"H": [1.41, 1.41, 1.41], "surface Al": [2.47]}, "height_over_the_clean_face's_outermost_heavy_atom_ang": 2.7, "binding_energy_eV": {"r²SCAN": 137.76, "HSE06": 137.82, "PBEsol": 137.65}, "shifts": [{"from": "free PH3's P bonded to 3 H", "eV": {"r²SCAN": 0.72, "HSE06": 0.78, "PBEsol": 0.61}, "initial-state_part_in_r²SCAN_eV": 1.91, "final-state_part_in_r²SCAN_eV": -1.19}], "in_r²SCAN": {"bader_charge_without_and_with_the_hole_e": [1.41, 0.24], "species'_gain_of_bader_electrons_with_the_hole": 0.19, "correction_for_the_hole's_images_already_included_eV": 2.57}}, {"line": "Al 2p3/2", "atom": "Al2", "which_is": "surface Al bonded to 3 O, and to P of the species", "atoms_like_it_with_itself": 1, "bond_lengths_ang": {"O": [1.71, 1.71, 1.71], "species P": [2.47]}, "height_over_the_clean_face's_outermost_heavy_atom_ang": 0.3, "binding_energy_eV": {"r²SCAN": 78.45, "HSE06": 78.39, "PBEsol": 78.36}, "shifts": [{"from": "the substrate's own line", "eV": {"r²SCAN": -0.24, "HSE06": -0.18, "PBEsol": -0.11}, "initial-state_part_in_r²SCAN_eV": -0.49, "final-state_part_in_r²SCAN_eV": 0.25}], "in_r²SCAN": {"bader_charge_without_and_with_the_hole_e": [2.44, 2.82], "correction_for_the_hole's_images_already_included_eV": 2.26}}], "agreement_of_the_functionals": {"shifts_whose_sign_they_agree_on": 2, "shifts_whose_sign_they_disagree_on": 0, "their_mean_span": "0.15 eV, or 32% of the shifts' mean size"}, "clean_face's_top_atoms'_binding_energies_in_r²SCAN_eV": ["Al bonded to 3 O, 0.0 Å deep: 79.04", "Al bonded to 6 O, 1.0 Å deep: 78.19", "Al bonded to 6 O, 1.3 Å deep: 78.65"], "structure": {"about": "In Å, with z along the outward normal. The atoms with lines are numbered, and the rest of the species and the slab's nearest atoms follow.", "cell_ang": [[12.576, 0.0, 0.0], [-6.288, 10.891, 0.0], [0.0, 0.0, 21.0]], "atoms": ["P1 0.00 0.00 0.00", "Al2 0.00 -0.01 -2.47", "H 0.98 0.76 0.66", "H -1.15 0.48 0.66", "H 0.16 -1.23 0.67", "O 1.55 -0.59 -2.88", "O -0.27 1.63 -2.88", "O -1.28 -1.06 -2.88", "Al -0.89 -2.58 -3.73", "Al -1.79 2.05 -3.73", "Al 2.67 0.51 -3.73", "O -1.53 0.63 -5.03", "O 0.21 -1.64 -5.03", "O 1.31 1.00 -5.03", "O -2.91 0.96 -2.85", "O 0.62 -3.01 -2.85", "O 2.29 2.03 -2.85", "Al 1.78 -2.07 -4.01", "Al 0.89 2.57 -4.01", "Al -2.68 -0.52 -4.01", "Al 0.00 -0.01 -5.88"]}, "run_times": ["the ground state of a slab in VASP, in PBEsol and then r²SCAN and then HSE06, with its answer to a field (144 atoms): 1,172 s on 16 vCPUs (AMD EPYC).", "a core hole of a slab in VASP, in PBEsol and then r²SCAN and then HSE06, 2 runs (144 atoms): 1,144 to 1,374 s each on 16 vCPUs (AMD EPYC, Intel Xeon)."]}